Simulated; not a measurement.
{"formula": "Cr2VI6", "space_group": "C2/m", "property": "effective masses", "method": {"name": "r²SCAN+U+rVV10 without spin–orbit coupling or phonons, as the bare bands' conductivity masses, averaged over each edge's carriers at 300 K", "program": "The DFT code and BoltzTraP2 26.3.1", "known_error": "We have no test on magnets, whose masses depend strongly on the functional and the U."}, "notes": ["A carrier's mass is the harmonic mean over directions.", "The distance to the next band is the least at one k-point, among the states within 0.1 eV of the edge.", "A density-of-states mass is that of one band with both spins which would hold as many carriers.", "The moments are held in their order, which a real crystal may have lost at 300 K. Another order, even of nearly the same energy, can halve or double a heavy mass.", "These masses can depend strongly on the U, and with the same U two codes differed by a quarter in one of our tests. Real carriers in such a crystal may hop as small polarons, which are left out.", "Coordinates of k are in the reciprocal axes of the conventional cell.", "The remaining notes are on the crystal's structure and ground state.", "In our tests on five chlorides and bromides, the gap in r²SCAN with a U was up to 1.5 eV too narrow.", "r²SCAN+U+rVV10 can choose the wrong magnetic order, or give one to a crystal that really has none."], "caution": "Some of these results are doubtful; see the notes after them.", "values": {"electron_mass_mₑ": 1.4, "electron_masses_by_direction_mₑ": {"along b": 0.77, "along c": 1.4, "normal to the bc plane": 10}, "electron_mass_within_layers_mₑ": 1.3, "electron_density_of_states_mass_mₑ": 2.8, "effective_density_of_conduction_states_at_300_K_per_cm3": 1.2e+20, "conduction_bottom_at": "near k = (0.18, 0.23, −0.49)", "distance_to_the_next_conduction_band_of_its_spin_eV": 0.0, "distance_to_the_conduction_bottom_of_the_other_spin_eV": 1.79, "hole_mass_mₑ": 1.2, "hole_masses_by_direction_mₑ": {"at 20° from the normal to the bc plane": 0.57, "along b": 2.1, "at 20° from c": 4.0}, "hole_mass_within_layers_mₑ": 0.93, "hole_density_of_states_mass_mₑ": 1.3, "effective_density_of_valence_states_at_300_K_per_cm3": 3.8e+19, "valence_top_at": "near k = (0.86, 0, −0.4)", "distance_to_the_next_valence_band_of_its_spin_eV": 0.21, "distance_to_the_valence_top_of_the_other_spin_eV": 1.35}, "structure": {"cell": {"a": 18.813, "b": 4.008, "c": 8.172, "beta": 103.06}, "sites": [["Cr", "4i", 0.3384, 0, 0.6594], ["V", "2a", 0, 0, 0], ["I", "4i", 0.1588, 0, 0.0993], ["I", "4i", 0.1655, 0, 0.5774], ["I", "4i", 0.5054, 0, 0.7584]], "relaxed_in": "r²SCAN+U+rVV10 (U = 1 eV on Cr and 1 eV on V)", "starting_structure": "a calculated one from the Alexandria database"}, "ground_state": {"method": "r²SCAN+U+rVV10", "program": "dft", "energy_above_hull_meV_per_atom": 15, "magnetic_order": "ferromagnetic", "kind_of_order_is_decided_in_this_method": false}, "notes_on_the_results": {"notes": ["The gap of these bands, 0.43 eV, is well under HSE06's, 1.65, but HSE06 can overstate the gaps of such compounds, so either may be the nearer.", "The real crystal may be a metal, without these band edges.", "The remaining notes are on the crystal's structure and ground state.", "The magnetic order is undecided, since the lowest states are too close to rank with confidence.", "The gap depends on the order: in r²SCAN+U+rVV10 and on the same k-points, another state, with opposed spins and no net moment, has a gap that is 0.18 eV wider."]}, "run_times": {"this_property": ["r²SCAN+U+rVV10 single point with band energies, 6 runs (9 atoms, 240 k-points, spin-polarised): from 28 s (bands at 2 k-points) to 1.8 min (bands at 320 k-points) on 16 vCPUs (Intel Xeon), summing to 6.0 min.", "BoltzTraP2, band interpolation and Boltzmann transport (9 atoms, 4 bands, 557 irreducible k-points): 10 s on 4 vCPUs (AMD EPYC).", "Together these used 97 vCPU-minutes."]}}